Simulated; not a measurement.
{"formula": "Bi2Cr3O8", "space_group": "P6_3mc", "property": "magnetic moments under pressure", "method": {"name": "r²SCAN+U (U = 1 eV on Cr), from cells of slightly less and more volume with the shape and atoms relaxed, at 0 K", "program": "dft", "known_error": "In our tests of r²SCAN on three strongly magnetic metals, the net moment's fall with pressure was within 12% of the measured one in two of them, but three times too small in YFe₂, and in 29 crystals whose d ln m/d ln V was 1 or more, another meta-GGA found no magnetic order in half, and typically differed by a factor of two in the rest."}, "notes": ["The values leave out spin–orbit coupling.", "The remaining notes are on the crystal's structure and ground state.", "r²SCAN+U can choose the wrong magnetic order, or give one to a crystal that really has none."], "caution": "The crystal's structure or ground state is in some doubt; see the notes after the results.", "values": {"log_moment_slope_with_log_volume": 0.06, "hydrostatic_bulk_modulus_GPa": null}, "structure": {"cell": {"a": 5.926, "c": 11.768}, "sites": [["Bi", "2b", "1/3", "2/3", 0], ["Bi", "2b", "1/3", "2/3", 0.3594], ["Cr", "6c", 0.1656, 0.8344, 0.678], ["O", "2a", 0, 0, 0.0985], ["O", "2b", "1/3", "2/3", 0.7571], ["O", "6c", 0.1579, 0.8421, 0.2672], ["O", "6c", 0.4887, 0.5113, 0.5858]], "relaxed_in": "r²SCAN+U (U = 1 eV on Cr)", "starting_structure": "a calculated one from the Alexandria database"}, "ground_state": {"method": "r²SCAN+U", "program": "dft", "energy_above_hull_meV_per_atom": 91, "magnetic_order": "ferromagnetic", "kind_of_order_is_decided_in_this_method": false}, "notes_on_the_results": {"notes": ["With 2% less and more volume (steps of 0.02 in ln V), and the shape and atoms relaxed, in the same magnetic order, the pressure changes by +0.88 and −0.60 GPa, which is a bulk modulus of 37.1 GPa. Each 1% of volume changes a by 0.04% and c by 0.92%. Since layers, chains and molecules are too easily squeezed without dispersion forces, that modulus can't be trusted, and nor can a slope per GPa, so neither counts as a result.", "The integral of the spin density's size, which is 0.67 μB per atom, changes by −0.09% when squeezed and by +0.15% when stretched, so d ln m/d ln V is 0.06. The net moment doesn't change.", "The remaining notes are on the crystal's structure and ground state.", "The magnetic order is undecided, since the lowest states are too close to rank with confidence.", "The ground state's Fermi level lies about 0.3 eV below a gap of about 1.6 eV, with 2 holes between them for every 26 atoms.", "The crystal comes out as a metal with its U, which suits insulators: a U favours moments, and an order of charges or orbitals that would open a gap can be missed."]}, "run_times": {"this_property": ["r²SCAN+U relaxation in a fixed cell, 5 runs (26 atoms, 405 k-points, spin-polarised): from 49 s (1 step) to 3.8 min (5 steps) on 16 vCPUs, summing to 10 min."]}}